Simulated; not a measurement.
{"formula": "C13H13NO3", "space_group": "P-1", "property": "spin–orbit splittings at the band edges", "method": {"name": "r²SCAN with spin–orbit coupling", "program": "dft", "known_error": "In our tests on 11 semiconductors with no atom heavier than tellurium, r²SCAN's split-off energies were typically 5% under the measured ones (in Carrier and Wei, arXiv:cond-mat/0403409), while its gaps are usually too narrow, and its spin splittings have had only one test against measurement (Sakano et al., arXiv:1205.3005)."}, "notes": ["The bands, and so the gap, were made self-consistent with spin–orbit coupling, with no atom moved.", "The crystal has an inversion, which with time reversal keeps every level twofold, so no band's spins are split.", "Coordinates of k are in the reciprocal axes of the conventional cell.", "The remaining notes are on the crystal's structure and ground state.", "In a crystal of molecules, the gap in r²SCAN+rVV10 was typically 35 to 45% narrower than by G₀W₀ in our tests."], "structure": {"cell": {"a": 7.28, "b": 8.218, "c": 9.97, "alpha": 96.31, "beta": 98.42, "gamma": 114.54}, "sites": [["C", "2i", 0.0225, 0.2546, 0.2641], ["C", "2i", 0.0771, 0.4416, 0.3401], ["C", "2i", 0.1506, 0.875, 0.5501], ["C", "2i", 0.1656, 0.1646, 0.8578], ["C", "2i", 0.1764, 0.0779, 0.7336], ["C", "2i", 0.2653, 0.0436, 0.5245], ["C", "2i", 0.2628, 0.3539, 0.8859], ["C", "2i", 0.2838, 0.1759, 0.6398], ["C", "2i", 0.3033, 0.7887, 0.0879], ["C", "2i", 0.3506, 0.0845, 0.4022], ["C", "2i", 0.3671, 0.4534, 0.7932], ["C", "2i", 0.366, 0.9698, 0.179], ["C", "2i", 0.3791, 0.366, 0.6698], ["H", "2i", 0.0635, 0.5459, 0.6472], ["H", "2i", 0.0844, 0.0899, 0.9297], ["H", "2i", 0.1037, 0.7438, 0.4871], ["H", "2i", 0.1754, 0.4698, 0.4421], ["H", "2i", 0.1602, 0.5403, 0.2805], ["H", "2i", 0.1359, 0.7085, 0.0642], ["H", "2i", 0.2574, 0.4237, 0.9829], ["H", "2i", 0.2954, 0.0503, 0.1326], ["H", "2i", 0.353, 0.8114, -0.0094], ["H", "2i", 0.3769, 0.7121, 0.1364], ["H", "2i", 0.4432, 0.601, 0.8177], ["H", "2i", 0.4616, 0.4435, 0.5993], ["H", "2i", 0.4667, 0.9484, 0.7958], ["O", "2i", 0.0705, 0.2251, 0.1558], ["O", "2i", 0.297, 0.9351, 0.3067], ["O", "2i", 0.4578, 0.2384, 0.3873], ["N", "2i", 0.0944, 0.8911, 0.6759]], "relaxed_in": "r²SCAN+rVV10", "starting_structure": "a measured one from the Crystallography Open Database"}, "values": {"r²SCAN_gap_without_the_coupling_eV": 2.99, "r²SCAN_gap_with_the_coupling_eV": 2.99, "valence_top_at": "zone-boundary point k = (0, 0.5, 0)", "conduction_bottom_at": "zone-boundary point k = (0, 0.5, −0.5)", "valence_spin_splitting_meV": 0, "valence_spin_splitting_coefficient_α_eV_Å": 0, "conduction_spin_splitting_meV": 0, "conduction_spin_splitting_coefficient_α_eV_Å": 0}, "ground_state": {"method": "r²SCAN+rVV10", "program": "dft", "energy_above_hull_meV_per_atom": 172, "magnetic_order": "none"}, "notes_on_the_results": {"notes": ["Without the coupling, neither edge is a threefold level that lies clear of the other bands, so no split-off energy is given.", "The remaining notes are on the crystal's structure and ground state.", "Its volume ends 9% smaller than in the measured structure from which it began. The calculation leaves out thermal and zero-point expansion."]}, "run_times": {"this_property": ["r²SCAN single point, 2 runs (60 atoms): 4 s (18 k-points) and 12 s (80 k-points) on 16 vCPUs (AMD EPYC).", "r²SCAN single point with band energies, 3 runs (60 atoms, 18 k-points): from 10 s (bands at 30 k-points) to 52 s (bands at 106 k-points) on 16 vCPUs, summing to 79 s.", "r²SCAN+SOC single point with band energies (60 atoms, 18 k-points, with a search for the band edges over many further k-points): 15 s on 16 vCPUs (AMD EPYC).", "Together these used 29 vCPU-minutes."]}}